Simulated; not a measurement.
{"formula": "KHgAsO4", "space_group": "I-4", "property": "band gap", "method": {"name": "HSE06, without phonons or spin–orbit coupling, but for the values that name the coupling", "program": "dft", "known_error": "In our tests on 150 semiconductors to which it gave 1 to 4 eV, HSE06 missed the measured gap by 0.3 eV on average, and was up to about 1 eV too narrow in ionic ones."}, "notes": ["HSE06's band edges were sought on its k-mesh, at points where the ground state's bands lie at or near their edges, and where its own levels pointed to a narrower gap. So a place that symmetry doesn't fix is usually taken from those bands, and is only rough.", "The change that spin–orbit coupling makes to the gap is from HSE06 made self-consistent with it.", "In our tests on 16 gaps under 4 eV, HSE06 with the coupling was 0.2 eV narrower than measured on average, and it can be 1 eV narrower in an ionic crystal.", "Coordinates of k are in the reciprocal axes of the conventional cell."], "caution": "The crystal's structure or ground state is in some doubt; see the notes after the results.", "structure": {"cell": {"a": 5.939, "c": 7.732}, "sites": [["K", "2a", 0, 0, 0], ["Hg", "2b", 0, 0, 0.5], ["As", "2c", 0, 0.5, 0.25], ["O", "8g", 0.1408, 0.305, 0.3681]], "relaxed_in": "r²SCAN", "starting_structure": "a calculated one from the Alexandria database"}, "values": {"band_gap_eV": 3.45, "gap_type": "indirect", "valence_top_at": "near k = (0.21, 0.75, 0.06)", "conduction_bottom_at": "Γ", "least_direct_gap_eV": 3.7, "least_direct_gap_at": "Γ", "band_gap_with_spin_orbit_eV": 3.4, "least_direct_gap_with_spin_orbit_eV": 3.66}, "ground_state": {"method": "r²SCAN", "program": "dft", "energy_above_hull_meV_per_atom": 40, "band_gap_eV": 2.32, "band_gap_with_spin_orbit_eV": 2.26, "magnetic_order": "none"}, "notes_on_the_results": {"notes": ["The remaining notes are on the crystal's structure and ground state.", "The crystal lies 40 meV per atom above another structure of this formula, one built by analogy with a form of AgHgAsO₄, in space group Fdd2."]}, "run_times": {"this_property": ["HSE06 single point with band energies, 2 runs (7 atoms, bands at 1 k-point): 6 s (3×3×3 k-mesh) and 10 s (4×4×4 k-mesh) on 16 vCPUs (AMD EPYC).", "HSE06+SOC single point with band energies (7 atoms, 3×3×3 k-mesh, bands at 1 k-point): 20 s on 16 vCPUs (AMD EPYC).", "Together these used 9.6 vCPU-minutes."]}}